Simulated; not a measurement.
{"formula": "Cs3At2Br", "space_group": "P-3m1", "property": "refractive index and optical absorption", "method": {"name": "r²SCAN+rVV10 by independent particles, moved to HSE06's gap, without excitons, local fields, phonons or spin–orbit coupling", "program": "dft", "known_error": "In our tests on 54 crystals with direct gaps over 1.2 eV, it missed the refractive index measured below the gap by 3% on average, while Abbe numbers were about a quarter too high, and absorption near the edge was often only half the measured."}, "notes": ["If p, d or f levels of At form a band edge, spin–orbit coupling mixes them, which can shrink the spread between polarisations.", "The onsets rest on HSE06's gap, which is too narrow in such halides, and leave out excitons, which lower a real edge and so take back part of that error. In our tests on five, that gap lay from 1.5 eV under the measured edge of absorption to 0.3 above it.", "The remaining notes are on the crystal's structure and ground state.", "Nearly all the compounds of At from which the hull is built are copies of like elements' compounds, so a missing competing phase is likelier than usual.", "Spin–orbit coupling, left out unless a result names it, is strong in At. In our r²SCAN tests it raised four astatides' formation energies by 0.2 eV per At atom, lowered KAtF₄'s by as much, and narrowed the astatides' gaps by up to 0.9 eV.", "The gap in r²SCAN+rVV10 is typically 20 to 30% too narrow, by our tests.", "With spin–orbit coupling a gap in r²SCAN+rVV10 is usually too narrow, so it needn't be nearer the real one than the gap without."], "caution": "Some of these results are doubtful; see the notes after them.", "values": {"refractive_index_at_long_wavelengths": 1.73, "electronic_permittivity": 3.01, "refractive_index_at_589_nm": 1.78, "birefringence_at_long_wavelengths": 0.005, "birefringence_at_589_nm": 0.006, "abbe_number": 24, "onset_of_direct_absorption_at_1_per_μm_eV": 4.27, "onset_above_band_gap_eV": 0.04, "onset_of_direct_absorption_at_10_per_μm_eV": 5.06, "direct_absorption_at_589_nm_per_μm": 0, "efficiency_of_an_ideal_solar_cell_0.5_μm_thick_by_direct_absorption_percent": 0.0}, "structure": {"cell": {"a": 5.385, "c": 13.209}, "sites": [["Cs", "1a", 0, 0, 0], ["Cs", "2d", "1/3", "2/3", 0.3554], ["At", "2d", "1/3", "2/3", 0.8221], ["Br", "1b", 0, 0, 0.5]], "relaxed_in": "r²SCAN+rVV10", "starting_structure": "a guess, made by putting other elements into another crystal's structure, with its cell estimated from like compounds, by learned potentials and a fit to DFT's volumes"}, "ground_state": {"method": "r²SCAN+rVV10", "program": "dft", "energy_above_hull_meV_per_atom": 47, "magnetic_order": "none"}, "notes_on_the_results": {"notes": ["Every transition is moved up by 0.48 eV, which makes the least direct gap 4.24 eV, as in HSE06. That is also its band gap.", "The transition across r²SCAN+rVV10's least direct gap, at Γ, is allowed: its Kane energy 2|p|²/m is 3.92 eV, as a mean over polarisations (5.9 across c and 0.00 along c). That is summed over the 2 transitions within about 0.03 eV of the lowest.", "Some polarisation reaches 1 per μm at 4.26 eV, and at 4.43 eV all of them do, a spread of 0.17 eV. By axis, it is first reached at 4.26 eV across c and 4.43 eV along c.", "Up to 11 eV, the mean ε₂, smoothed by 0.1 eV, has peaks of 4.2 at 6.5 eV and 4.3 at 8.2 eV.", "Spin–orbit coupling, which is left out, narrows the least direct gap by 0.86 eV, and may move the onsets by as much."]}, "run_times": {"this_property": ["HSE06 single point with band energies (6 atoms, 36 k-points, bands at 3 k-points): 31 s on 16 vCPUs (Intel Xeon).", "r²SCAN+rVV10 single point with independent-particle optics, 2 runs (6 atoms, 81 k-points): 38 s (1 k-point for the optics, 24 empty bands) and 5.0 min (54 empty bands, k·p interpolation between the k-points) on 4 vCPUs (Intel Xeon).", "Together these used 31 vCPU-minutes."]}}